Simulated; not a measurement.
{"formula": "Tl2ScNpSe4", "space_group": "P2/m", "property": "effective masses", "method": {"name": "r²SCAN+rVV10 without spin–orbit coupling or phonons, as the bare bands' conductivity masses, averaged over each edge's carriers at 300 K", "program": "The DFT code and BoltzTraP2 26.3.1", "known_error": "We have no test on magnets or on f bands, whose masses depend strongly on the functional."}, "notes": ["A carrier's mass is the harmonic mean over directions.", "The distance to the next band is the least at one k-point, among the states within 0.1 eV of the edge.", "The moments are held in their order, which a real crystal may have lost at 300 K. Another order, even of nearly the same energy, can halve or double a heavy mass.", "Values are capped at 50 mₑ. A heavier mass is only rough, and the interpolation's noise can make it far too light.", "In reality an actinide's 5f bands are much changed by spin–orbit coupling and by correlation, which are left out, so the figures for any edge that is made of them are only a rough guide.", "The remaining notes are on the crystal's structure and ground state.", "A partly filled 5f shell has several states in r²SCAN, and a calculation can end in one that is up to 0.1 eV per atom above the lowest, with another gap and another ranking of the magnetic orders.", "The ground state's moments on neptunium are the spins alone, without the orbital moments that spin–orbit coupling brings. The real moments on neptunium, and their order, may be quite different, or they may vanish.", "r²SCAN puts the filled 5f levels of neptunium too high and the empty ones too low, so the real gap may be much wider than r²SCAN's.", "With spin–orbit coupling a gap in r²SCAN+rVV10 is usually too narrow, so it needn't be nearer the real one than the gap without.", "r²SCAN+rVV10 can choose the wrong magnetic order, or give one to a crystal that really has none."], "caution": "Some of these results are doubtful; see the notes after them.", "structure": {"cell": {"a": 7.099, "b": 4.092, "c": 8.027, "beta": 106.97}, "sites": [["Tl", "1a", 0, 0, 0], ["Tl", "1e", 0.5, 0.5, 0], ["Sc", "1f", 0, 0.5, 0.5], ["Np", "1g", 0.5, 0, 0.5], ["Se", "2m", 0.2172, 0, 0.6994], ["Se", "2n", 0.2475, 0.5, 0.293]], "relaxed_in": "r²SCAN+rVV10", "starting_structure": "a calculated one from the Alexandria database"}, "values": {"electron_mass_mₑ": 1.0, "electron_masses_by_direction_mₑ": {"along b": 0.69, "along a": 0.71, "normal to the ab plane": 6.8}, "electron_density_of_states_mass_mₑ": 1.5, "effective_density_of_conduction_states_at_300_K_per_cm3": 4.5e+19, "distance_to_the_next_conduction_band_of_its_spin_eV": 0.0, "hole_mass_mₑ": 0.78, "hole_masses_by_direction_mₑ": {"along b": 0.27, "along a": 8.0, "normal to the ab plane": "over 50"}, "hole_density_of_states_mass_mₑ": 2.1, "effective_density_of_valence_states_at_300_K_per_cm3": 7.8e+19, "distance_to_the_next_valence_band_of_its_spin_eV": 0.08}, "ground_state": {"method": "r²SCAN+rVV10", "program": "dft", "energy_above_hull_meV_per_atom": 20, "magnetic_order": "antiferromagnetic", "kind_of_order_is_decided_in_this_method": false}, "notes_on_the_results": {"notes": ["Spin–orbit coupling, which is left out, takes much of r²SCAN+rVV10's gap, so the real masses may be far from these, and even several times lighter.", "Holes: 0.27 mₑ along b, 7.99 along a and over 590 normal to the ab plane, with a harmonic mean of 0.78. Their density-of-states mass, with all bands and valleys, is 2.14 mₑ. At the edge's own wavevector, the next band of its spin lies 0.14 eV lower. Among the states within 0.1 eV of the edge, that vertical distance falls to about 0.08 eV.", "The gap of these bands, 0.56 eV, is well under HSE06's, 1.18, so a light band's mass is probably too light.", "The magnetic cell is twice as large as the crystal's primitive cell. That folds the bands, so the next band can be the same one, brought from another wavevector.", "The remaining notes are on the crystal's structure and ground state.", "The magnetic order is undecided, since the lowest states are too close to rank with confidence.", "The gap depends on the order: in r²SCAN+rVV10 and on the same k-points, another state, with a net moment of 4.0 μB per formula unit, has a gap that is 0.06 eV narrower."]}, "run_times": {"this_property": ["r²SCAN+rVV10 single point with band energies, 7 runs (16 atoms, 100 k-points, spin-polarised): from 2.4 min (bands at 39 k-points) to 6.4 min (bands at 320 k-points) on 16 vCPUs (Intel Xeon), summing to 31 min.", "BoltzTraP2, band interpolation and Boltzmann transport (16 atoms, 14 bands, 619 irreducible k-points): 21 s on 4 vCPUs (AMD EPYC).", "Together these used 8.3 vCPU-hours."]}}